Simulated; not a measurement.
{"formula": "Hf2TiNi2Pd2As4", "space_group": "Pm", "property": "lattice thermal conductivity", "of": {"temperature_K": 300}, "method": {"name": "the phonons' Boltzmann equation with three-phonon, four-phonon and isotope scattering but none by electrons, and wave-like tunnelling between branches, on forces from r²SCAN", "program": "The DFT code, phono3py 4.13 and FourPhonon 1.3, with our own scripts for the force constants", "known_error": "In our test on six metals, against the lattice's part in published calculations that have the electrons' scattering, three came within 15% and three were about 2 to 4 times too high, and four carbides and nitrides that we checked for their high values were 4 to 9 times too high."}, "notes": ["Hf and Ti are ordered here on sites with like surroundings, over which a real sample may mix them at random. The conductivity is the ordered model's. Scattering by disorder is left out, so the disordered alloy's may be several times lower, above all where it mixes unlike masses.", "The conductivity is a mean over directions, for the perfect lattice as it is at 0 K, whether or not that survives to this temperature.", "The force constants were fitted to the forces in 142 randomly displaced supercells, without the long-range forces of Born charges, which need a gap.", "In r²SCAN the crystal has no gap, or one of under 0.1 eV. Heat that electrons carry, which is most of a good metal's, is left out, and so is their scattering of phonons. In our test, InAs, InSb and black phosphorus, whose calculated gaps are under 0.1 eV, came within 13% of their measured conductivities. Cu, TiC and θ-TaN came within 15% of the lattice's part in published calculations that have that scattering, but W was 4 times as high. Al was about 2 to 3.5 times as high as published even without it. TiN, HfN, TaC and NbC, which were checked for their high values, were 4 to 9 times as high as published lattice parts.", "The strongest bonds set the cubic forces' share, which says little of a loosely held atom.", "The carriers' medians are weighted by the heat that each mode carries, and that of the free path needn't be the product of the other two. These medians follow whichever modes still carry the heat, so more scattering can raise them.", "Branches are counted from the lowest at each wavevector.", "The phonons' mesh has 819 wavevectors, and a listed mode's share of the heat is that of all its equivalent wavevectors together. The modes nearest Γ also stand for the longer waves that the mesh misses, so their shares, and those of the lowest frequencies, depend on the mesh.", "Tunnelling between branches is in the conductivity, and is left out of the shares of the heat and of the medians.", "An element's sites are numbered in the order in which the structure lists them.", "The heat capacity and the diffusivity too are the vibrations' alone.", "The supercells' electrons are smeared by 0.2 eV, which weakens any anomaly that comes from the Fermi surface.", "Wavevectors q are in the reciprocal axes of the conventional cell.", "The values leave out spin–orbit coupling."], "caution": "The crystal's structure or ground state is in some doubt; see the notes after the results.", "structure": {"cell": {"a": 6.434, "b": 3.811, "c": 7.36, "beta": 90.62}, "sites": [["Hf", "1a", 0, 0, 0], ["Hf", "1b", 0.0766, 0.5, 0.6119], ["Ti", "1a", 0.5107, 0, 0.1254], ["Ni", "1a", 0.9154, 0, 0.3606], ["Ni", "1b", 0.1549, 0.5, 0.2498], ["Pd", "1a", 0.3935, 0, 0.7338], ["Pd", "1b", 0.6944, 0.5, 0.871], ["As", "1a", 0.2982, 0, 0.4061], ["As", "1a", 0.7874, 0, 0.6613], ["As", "1b", 0.2931, 0.5, 0.9508], ["As", "1b", 0.7757, 0.5, 0.2146]], "relaxed_in": "r²SCAN", "starting_structure": "a calculated one from the Open Quantum Materials Database"}, "values": {"conductivity_W_per_m_K": 4.4, "conductivity_by_axis_W_per_m_K": {"a": 3.6, "b": 4.9, "c": 4.5}, "isotopically_pure_conductivity_W_per_m_K": 4.4, "conductivity_in_100_nm_grains_W_per_m_K": 2.6, "conductivity_by_axis_within_one_100_nm_grain_W_per_m_K": {"a": 2.1, "b": 3.1, "c": 2.6}, "frequency_below_which_heat_is_carried_in_100_nm_grains_cm-1": {"50%": 56, "90%": 101}, "percent_of_heat_by_the_lowest_three_branches_in_100_nm_grains": 79, "lattice_thermal_diffusivity_mm2_per_s": 1.8, "isochoric_heat_capacity_MJ_per_m3_K": 2.38, "heat_carriers": {"median_free_path_nm": 61, "median_speed_km_per_s": 2.4, "median_lifetime_ps": 20, "percent_of_heat_capacity_that_carries_half_the_heat": 0.53}, "frequency_below_which_heat_is_carried_cm-1": {"50%": 45, "90%": 87}, "percent_of_heat_by_frequency_cm-1": {"0 to 20": 8, "20 to 40": 34, "40 to 60": 29, "60 to 80": 17, "80 to 100": 6, "100 to 120": 2, "over 120": 4}, "percent_of_heat_by_branch": {"1": 30, "2": 25, "3": 32, "4": 3, "5": 2, "6": 1, "7 to 33": 6}, "modes_that_carry_the_most_heat": [{"branch": 3, "at": "q = (0, 1/13, 0)", "equivalent_wavevectors": 2, "frequency_cm-1": 32, "speed_km_per_s": 4.6, "lifetime_ps": 74, "percent_of_heat": 4.2}, {"branch": 3, "at": "q = (0, 0, 1/7)", "equivalent_wavevectors": 2, "frequency_cm-1": 33, "speed_km_per_s": 5.0, "lifetime_ps": 60, "percent_of_heat": 3.7}, {"branch": 3, "at": "q = (1/9, 0, 0)", "equivalent_wavevectors": 2, "frequency_cm-1": 27, "speed_km_per_s": 4.6, "lifetime_ps": 72, "percent_of_heat": 3.2}, {"branch": 3, "at": "q = (0, 1/13, 1/7)", "equivalent_wavevectors": 4, "frequency_cm-1": 46, "speed_km_per_s": 4.6, "lifetime_ps": 32, "percent_of_heat": 3.0}, {"branch": 3, "at": "q = (1/9, 1/13, 0)", "equivalent_wavevectors": 4, "frequency_cm-1": 43, "speed_km_per_s": 4.6, "lifetime_ps": 21, "percent_of_heat": 1.8}, {"branch": 1, "at": "q = (1/9, 1/13, 0)", "equivalent_wavevectors": 4, "frequency_cm-1": 21, "speed_km_per_s": 2.3, "lifetime_ps": 79, "percent_of_heat": 1.8}, {"branch": 3, "at": "q = (1/9, 0, −1/7)", "equivalent_wavevectors": 2, "frequency_cm-1": 42, "speed_km_per_s": 4.7, "lifetime_ps": 38, "percent_of_heat": 1.7}, {"branch": 2, "at": "q = (0, 0, 1/7)", "equivalent_wavevectors": 2, "frequency_cm-1": 17, "speed_km_per_s": 2.6, "lifetime_ps": 98, "percent_of_heat": 1.7}], "heat_capacity_weighted_anharmonic_linewidth_percent_of_frequency": 1.3, "cubic_forces_at_classical_thermal_displacements_percent_of_harmonic": 18, "four_phonon_percent_of_heat_carrying_phonons_scattering": 3, "tunnelling_percent_of_conductivity": 3}, "ground_state": {"method": "r²SCAN", "program": "dft", "energy_above_hull_meV_per_atom": 0, "magnetic_order": "none"}, "notes_on_the_results": {"notes": ["The conductivity would be 3% higher without four-phonon scattering, and unchanged in the relaxation-time approximation.", "Our own correction for the longest sound waves, which phono3py's mesh samples poorly, gives 15% of the conductivity.", "The grains' walls are taken to scatter every phonon. The conductivity in grains includes 0.12 W/(m K) of tunnelling, which was calculated again with the walls' scattering added to the modes' widths. The values by axis within one grain include tunnelling.", "By the fitted force constants, the lowest optical mode at Γ is 84 cm⁻¹, with 38% of its kinetic energy on As (13% on As4 and 12% on As2), 30% on Hf (19% on Hf1 and 11% on Hf2) and 24% on Pd (20% on Pd1); and the lowest mode of the waves that double the cell, at q = (0, 0, 1/2), is 51 cm⁻¹, moving the atoms mostly along a, with 44% of its kinetic energy on Hf (29% on Hf1 and 15% on Hf2), 26% on Pd (15% on Pd2 and 12% on Pd1) and 23% on As (11% on As3). A mode can be low because its atoms are heavy, so these shares needn't show which atom is held most loosely.", "A separate calculation of its harmonic spectrum, by frozen waves, found no imaginary mode at its own wavevectors.", "The remaining notes are on the crystal's structure and ground state.", "The ground state's bands, in r²SCAN, touch or overlap only slightly, and that functional can close a real gap."]}, "run_times": {"this_property": ["Drawing of randomly displaced supercells: 2 s on 4 vCPUs (Intel Xeon).", "r²SCAN single point, 146 runs: from 27 s (33 atoms, 36 k-points) to 2.9 min (55 atoms, 4×4×4 k-mesh) on 16 vCPUs, summing to 2.6 h.", "phono3py and FourPhonon, phonon Boltzmann transport with three-phonon scattering and randomly sampled four-phonon processes, after a fit of force constants to given forces (11 atoms, 819 three-phonon q-points): 4.8 min on 16 vCPUs (AMD EPYC).", "Together these used 43 vCPU-hours."]}}